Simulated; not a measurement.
{"formula": "Ba3Mn2ZrO9", "space_group": "P6_3/mmc", "property": "phonon spectrum", "method": {"name": "harmonic phonons by finite displacements in r²SCAN+U", "program": "The DFT code for the forces and phonopy 4.13 for the interpolation, with our own scripts for the force constants and sums", "known_error": "In our tests of r²SCAN on magnetic insulators, mostly with a U, the highest optical frequency at Γ, without any longitudinal shift, was typically 1% from the measured one and at worst 35% (17 crystals), and the entropy, which lacks the spins' part, up to 22% too low (4)."}, "notes": ["The force constants are from frozen waves at 4 distinct wavevectors, on a superlattice that is at least 11 Å across.", "The LO–TO splitting is from Born charges and ε∞ found by perturbation theory with PBEsol+U, on the crystal as relaxed in PBEsol+U, with a U of 3.9 eV on Mn, so the longitudinal modes and the highest frequency are less sure than the rest.", "The sums over the modes are given whether or not the crystal survives to each temperature, and leave out anharmonicity, thermal expansion and the spins' part.", "An instability between the calculated wavevectors could be missed, as could a weak one to a uniform strain.", "The Debye temperature is that of a Debye spectrum with the same mean frequency, and can lie far from the usual one, which rests on the sound waves.", "The dispersion's lines are in the reciprocal axes of the conventional cell, and run from Γ up to the wave that doubles the primitive cell. A point with * is interpolated, which is least sure for the lowest branches, and can make a real mode imaginary. At ζ = 0 the longitudinal modes have their shift for that direction.", "The remaining notes are on the crystal's structure and ground state.", "In our tests on oxides, the gap in r²SCAN with a U missed measured ones by 0.5 eV on average, and was about as often too wide as too narrow.", "r²SCAN+U can choose the wrong magnetic order, or give one to a crystal that really has none."], "values": {"has_imaginary_modes": false, "highest_frequency_cm-1": 781, "optical_frequencies_at_gamma_cm-1": [68, 68, 78, 78, 86, 92, 92, 97, 105, 105, 110, 110, 121, 121, 128, 136, 147, 147, 147, 150, 150, 150, 150, 173, 173, 196, 197, 198, 198, 213, 213, 235, 235, 254, 255, 255, 263, 269, 269, 272, 289, 312, 312, 326, 326, 327, 327, 346, 346, 350, 356, 377, 377, 377, 377, 388, 408, 432, 432, 433, 433, 440, 440, 441, 442, 442, 455, 469, 519, 519, 524, 524, 529, 529, 542, 542, 547, 547, 555, 555, 603, 620, 621, 646, 732, 774, 781], "frequencies_at_zone_boundary_cm-1": {"A": [40, 40, 40, 40, 71, 71, 93, 93, 93, 93, 94, 94, 107, 107, 118, 118, 118, 118, 145, 145, 145, 145, 156, 156, 162, 162, 164, 164, 164, 164, 225, 225, 225, 225, 232, 232, 261, 261, 263, 263, 263, 263, 283, 283, 317, 317, 317, 317, 338, 338, 338, 338, 374, 374, 377, 377, 377, 377, 410, 410, 433, 433, 433, 433, 441, 441, 441, 441, 449, 449, 521, 521, 521, 521, 535, 535, 535, 535, 552, 552, 552, 552, 602, 602, 621, 621, 728, 728, 778, 778], "M": [74, 75, 77, 80, 88, 93, 100, 100, 102, 102, 104, 105, 107, 107, 108, 118, 133, 144, 150, 150, 160, 163, 168, 172, 176, 199, 205, 205, 209, 217, 220, 223, 234, 237, 240, 253, 255, 257, 270, 272, 280, 281, 306, 308, 313, 314, 315, 318, 322, 324, 330, 345, 349, 355, 367, 378, 384, 390, 397, 401, 425, 430, 431, 437, 440, 442, 448, 455, 468, 471, 472, 479, 516, 519, 520, 525, 528, 538, 552, 559, 566, 567, 589, 589, 646, 649, 699, 704, 753, 767], "L": [75, 75, 78, 78, 90, 90, 102, 102, 102, 102, 104, 104, 107, 107, 113, 113, 134, 134, 155, 155, 155, 155, 170, 170, 194, 194, 209, 209, 216, 216, 226, 226, 228, 228, 235, 235, 249, 249, 284, 284, 289, 289, 296, 296, 304, 304, 322, 322, 332, 332, 343, 343, 349, 349, 367, 367, 381, 381, 410, 410, 430, 430, 431, 431, 441, 441, 442, 442, 471, 471, 478, 478, 519, 519, 521, 521, 532, 532, 556, 556, 567, 567, 588, 588, 649, 649, 700, 700, 761, 761]}, "dispersion_cm-1": {"(ζ, 0, 0)": {"ζ = 0": [0, 0, 0, 68, 68, 78, 78, 86, 92, 92, 97, 105, 105, 110, 110, 121, 121, 128, 136, 147, 147, 150, 150, 150, 150, 171, 173, 173, 196, 197, 198, 198, 213, 213, 235, 237, 254, 255, 255, 263, 269, 272, 289, 308, 312, 312, 326, 326, 327, 346, 346, 350, 355, 356, 377, 377, 377, 377, 388, 408, 432, 432, 433, 433, 439, 439, 441, 442, 447, 455, 469, 519, 524, 524, 529, 529, 541, 542, 547, 547, 555, 555, 603, 620, 621, 646, 679, 732, 774, 781], "ζ = 1/4*": [54, 58, 75, 78, 83, 85, 86, 95, 96, 102, 107, 108, 108, 109, 114, 115, 119, 131, 138, 148, 153, 160, 161, 167, 170, 181, 183, 183, 194, 200, 206, 211, 230, 237, 240, 240, 249, 260, 264, 268, 268, 288, 296, 303, 304, 316, 321, 330, 332, 334, 339, 347, 348, 353, 368, 369, 380, 387, 395, 404, 431, 432, 434, 435, 439, 440, 442, 451, 461, 463, 467, 493, 519, 522, 527, 530, 535, 541, 548, 550, 551, 557, 606, 610, 630, 650, 689, 715, 765, 775], "ζ = 1/2": [74, 75, 77, 80, 88, 93, 100, 100, 102, 102, 104, 105, 107, 107, 108, 118, 133, 144, 150, 150, 160, 163, 168, 172, 176, 199, 205, 205, 209, 217, 220, 223, 234, 237, 240, 253, 255, 257, 270, 272, 280, 281, 306, 308, 313, 314, 315, 318, 322, 324, 330, 345, 349, 355, 367, 378, 384, 390, 397, 401, 425, 430, 431, 437, 440, 442, 448, 455, 468, 471, 472, 479, 516, 519, 520, 525, 528, 538, 552, 559, 566, 567, 589, 589, 646, 649, 699, 704, 753, 767]}, "(ζ, ζ, 0)": {"ζ = 0": [0, 0, 0, 68, 68, 78, 78, 86, 92, 92, 97, 105, 105, 110, 110, 121, 121, 128, 136, 147, 147, 150, 150, 150, 150, 171, 173, 173, 196, 197, 198, 198, 213, 213, 235, 237, 254, 255, 255, 263, 269, 272, 289, 308, 312, 312, 326, 326, 327, 346, 346, 350, 355, 356, 377, 377, 377, 377, 388, 408, 432, 432, 433, 433, 439, 439, 441, 442, 447, 455, 469, 519, 524, 524, 529, 529, 541, 542, 547, 547, 555, 555, 603, 620, 621, 646, 679, 732, 774, 781], "ζ = 1/3*": [76, 76, 77, 77, 86, 86, 98, 100, 102, 103, 103, 108, 114, 114, 120, 123, 123, 131, 154, 154, 158, 186, 192, 192, 204, 204, 207, 207, 207, 213, 215, 215, 221, 225, 225, 234, 262, 262, 277, 293, 293, 296, 297, 297, 302, 305, 305, 324, 329, 329, 341, 354, 354, 362, 364, 368, 377, 377, 404, 404, 426, 436, 437, 437, 440, 440, 446, 446, 469, 470, 470, 470, 517, 529, 532, 534, 535, 535, 537, 537, 568, 568, 587, 587, 651, 651, 705, 705, 748, 760], "ζ = 1/2": [74, 75, 77, 80, 88, 93, 100, 100, 102, 102, 104, 105, 107, 107, 108, 118, 133, 144, 150, 150, 160, 163, 168, 172, 176, 199, 205, 205, 209, 217, 220, 223, 234, 237, 240, 253, 255, 257, 270, 272, 280, 281, 306, 308, 313, 314, 315, 318, 322, 324, 330, 345, 349, 355, 367, 378, 384, 390, 397, 401, 425, 430, 431, 437, 440, 442, 448, 455, 468, 471, 472, 479, 516, 519, 520, 525, 528, 538, 552, 559, 566, 567, 589, 589, 646, 649, 699, 704, 753, 767]}, "(0, 0, ζ)": {"ζ = 0": [0, 0, 0, 68, 68, 78, 78, 86, 92, 95, 97, 105, 105, 110, 110, 121, 121, 128, 147, 147, 147, 150, 150, 150, 150, 151, 173, 173, 196, 197, 198, 198, 213, 213, 235, 235, 254, 255, 255, 269, 269, 272, 289, 296, 312, 312, 326, 326, 327, 327, 346, 346, 356, 377, 377, 377, 377, 388, 408, 410, 432, 432, 433, 433, 439, 439, 441, 442, 442, 455, 519, 519, 524, 524, 529, 529, 542, 542, 547, 547, 555, 555, 593, 603, 620, 621, 708, 732, 774, 781], "ζ = 1/4*": [21, 21, 40, 58, 58, 84, 85, 85, 92, 95, 98, 100, 100, 114, 114, 120, 120, 122, 145, 145, 148, 148, 151, 152, 155, 155, 170, 170, 170, 178, 215, 217, 217, 231, 232, 232, 247, 257, 257, 267, 267, 277, 285, 288, 313, 313, 321, 321, 332, 332, 344, 344, 363, 377, 377, 377, 377, 384, 409, 410, 432, 432, 433, 433, 440, 440, 441, 441, 443, 453, 520, 520, 523, 523, 531, 531, 540, 540, 549, 549, 554, 554, 597, 603, 620, 621, 715, 733, 775, 780], "ζ = 1/2": [40, 40, 40, 40, 71, 71, 93, 93, 93, 93, 94, 94, 107, 107, 118, 118, 118, 118, 145, 145, 145, 145, 156, 156, 162, 162, 164, 164, 164, 164, 225, 225, 225, 225, 232, 232, 261, 261, 263, 263, 263, 263, 283, 283, 317, 317, 317, 317, 338, 338, 338, 338, 374, 374, 377, 377, 377, 377, 410, 410, 433, 433, 433, 433, 441, 441, 441, 441, 449, 449, 521, 521, 521, 521, 535, 535, 535, 535, 552, 552, 552, 552, 602, 602, 621, 621, 728, 728, 778, 778]}}, "density_of_states": {"bin_width_cm-1": 40, "percent_of_modes": [0, 5, 13, 6, 7, 8, 6, 7, 8, 5, 7, 7, 2, 9, 2, 2, 2, 2, 1, 2]}, "mean_frequency_cm-1": 325, "mean_frequency_by_element_cm-1": {"Ba": 107, "Mn": 339, "Zr": 232, "O": 405}, "debye_temperature_of_the_mean_frequency_K": 624, "widest_gap_cm-1": 27, "branch_groups": [{"branches": 60, "range_cm-1": [0, 410], "kinetic_energy_percent": {"O": 47, "Ba": 30, "Mn": 14}}, {"branches": 22, "range_cm-1": [425, 570], "kinetic_energy_percent": {"O": 84, "Mn": 15}}, {"branches": 4, "range_cm-1": [586, 652], "kinetic_energy_percent": {"O": 88, "Mn": 10}}, {"branches": 2, "range_cm-1": [679, 733], "kinetic_energy_percent": {"O": 94}}, {"branches": 2, "range_cm-1": [748, 781], "kinetic_energy_percent": {"O": 95}}], "zero_point_energy_meV_per_atom": 60.5, "vibrational_free_energy_meV_per_atom": {"50 K": 60, "100 K": 59, "200 K": 48, "298 K": 30, "600 K": -63, "1000 K": -242}, "vibrational_entropy_J_per_K_mol_atoms": {"50 K": 1.5, "100 K": 5.6, "200 K": 14.1, "298 K": 21.3, "600 K": 36.6, "1000 K": 48.9}, "isochoric_heat_capacity_J_per_K_mol_atoms": {"50 K": 3.4, "100 K": 8.7, "200 K": 16.1, "298 K": 19.8, "600 K": 23.4, "1000 K": 24.4}, "isochoric_specific_heat_at_298_K_J_per_g_K": 0.393, "mean_on_site_force_constant_N_per_m": {"Ba": 107, "Mn": 437, "Zr": 342, "O": 179}, "rms_displacement_along_one_axis_at_298_K_Å": {"Ba": 0.077, "Mn": 0.054, "Zr": 0.055, "O": 0.078}, "rms_displacement_along_one_axis_at_0_K_Å": {"Ba": 0.035, "Mn": 0.034, "Zr": 0.031, "O": 0.056}, "rms_displacement_by_axis_at_298_K_Å": {"Ba": {"c": 0.084, "perpendicular to c": 0.074}, "Mn": {"c": 0.053, "perpendicular to c": 0.054}, "Zr": {"c": 0.053, "perpendicular to c": 0.056}, "O": {"c": 0.078, "perpendicular to c": 0.079}}}, "structure": {"cell": {"a": 5.741, "c": 14.043}, "sites": [["Ba", "2b", 0, 0, 0.25], ["Ba", "4f", "1/3", "2/3", 0.0951], ["Mn", "4f", "1/3", "2/3", 0.6591], ["Zr", "2a", 0, 0, 0], ["O", "6h", 0.5219, 0.0438, 0.25], ["O", "12k", 0.1728, 0.3456, 0.5849]], "relaxed_in": "r²SCAN+U (U = 1.7 eV on Mn)", "starting_structure": "a guess, made by putting other elements into another crystal's structure, and relaxing or resizing it with learned potentials"}, "ground_state": {"method": "r²SCAN+U", "program": "dft", "energy_above_hull_meV_per_atom": 1, "magnetic_order": "antiferromagnetic"}, "notes_on_the_results": {"notes": ["The optical frequencies at Γ are without the shift of the longitudinal modes, which takes none above the highest.", "The zone's boundary is listed only where a wave doubles the cell. The softest mode there has 58% of its kinetic energy on Ba, 17% on O, 13% on Zr and 12% on Mn, and moves the atoms mostly perpendicular to c.", "The forces are those of its calculated antiferromagnetic order at 0 K."]}, "run_times": {"this_property": ["r²SCAN+U single point, 50 runs (spin-polarised): from 25 s (30 atoms, 72 k-points) to 3.1 min (60 atoms, 36 k-points) on 16 vCPUs, summing to 70 min.", "PBEsol+U single point (30 atoms, 32 k-points, spin-polarised): 25 s on 4 vCPUs (AMD EPYC).", "PBEsol+U single point (30 atoms, 147 k-points, spin-polarised): 22 s on 16 vCPUs (AMD EPYC).", "PBEsol+U relaxation (30 atoms, 32 k-points, spin-polarised, 6 steps): 16 s on 16 vCPUs (AMD EPYC).", "PBEsol+U single point with band energies, 2 runs (30 atoms, 147 k-points, spin-polarised): 22 s (bands at 11 k-points) and 46 s (bands at 38 k-points) on 16 vCPUs (AMD EPYC).", "PBEsol+U DFPT permittivity and Born charges with their ground state (30 atoms, 50 k-points, further k-points of its own for the field's response, spin-polarised): 88 s on 16 vCPUs (AMD EPYC).", "phonopy, phonon spectrum and thermal properties from given force constants (30 atoms): 8 s on 4 vCPUs (AMD EPYC).", "phonopy, phonon density of states from given force constants (30 atoms): 3 s on 4 vCPUs (AMD EPYC).", "phonopy, phonon dispersion from given force constants (30 atoms): 3 s on 4 vCPUs (AMD EPYC).", "Together these used 20 vCPU-hours."]}}